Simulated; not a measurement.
{"formula": "Sc2CrNpO8", "space_group": "Cmmm", "property": "relaxed structure and formation energy", "method": {"name": "r²SCAN", "program": "dft", "known_error": "On compounds of Pa to Cm in our tests, with or without rVV10, it missed over 50 measured formation enthalpies by 0.07 to 0.08 eV per atom and 147 volumes by 2.2% on average."}, "notes": ["A learned potential took the relaxation's first steps, and DFT finished it. No distortion of lower symmetry was looked for, except any that an order of spins or orbitals brings, so the crystal may be unstable against one.", "The values with spin–orbit coupling rest on a further run, with no atom moved and the spins started along c. All the others leave it out. With Pa to Cm we haven't tested the coupling's effect on the formation energy against measurement, and it can differ much between functionals and between programs.", "The hull is built from a list of measured and predicted phases of these elements, in the same method. Most of those were relaxed by a learned potential and then loosely by DFT, which in a few left the potential's cell as it was.", "In our tests the cohesive energies of 22 transition metals missed by 0.4 eV per atom on average, and a compound carries its elements' errors in proportion.", "In our tests the cohesive energies of Th to Cm missed by up to 1 eV per atom.", "A label such as O1 counts that element's sites, in the structure's order.", "Our list of phases has no other structure of this formula, so none was compared.", "A partly filled 5f shell has several states in r²SCAN, and a calculation can end in one that is up to 0.1 eV per atom above the lowest, with another gap and another ranking of the magnetic orders.", "The moments on neptunium are the spins alone, without the orbital moment, which opposes the spin and is usually as large or larger. The real moments on neptunium, and their order, may be quite different, or they may vanish.", "Neptunium has no stable isotope, so this crystal is radioactive.", "Its gap is called direct or indirect in the zone of the magnetic cell, which is twice as large as the crystal's primitive cell and folds its bands. r²SCAN puts the filled 5f levels of neptunium too high and the empty ones too low, so the real gap may be much wider than r²SCAN's, as it was by 1.5 to 2 eV in our tests of three dioxides.", "r²SCAN can choose the wrong magnetic order, or give one to a crystal that really has none."], "structure": {"cell": {"a": 6.595, "b": 6.798, "c": 6.34}, "sites": [["Sc", "4k", 0, 0, 0.2364], ["Cr", "2b", 0.5, 0, 0], ["Np", "2c", 0.5, 0, 0.5], ["O", "4g", 0.2177, 0, 0], ["O", "4h", 0.1956, 0, 0.5], ["O", "8n", 0, 0.3117, 0.2377]], "relaxed_in": "r²SCAN", "before_relaxation": {"source": "a calculated one from the Alexandria database", "space_group": "Cmmm", "cell": {"a": 6.718, "b": 6.948, "c": 6.414}, "sites": [["Sc", "4k", 0, 0, 0.2306], ["Cr", "2b", 0.5, 0, 0], ["Np", "2c", 0.5, 0, 0.5], ["O", "4g", 0.2019, 0, 0], ["O", "4h", 0.202, 0, 0.5], ["O", "8n", 0, 0.3142, 0.2526]]}}, "values": {"formation_energy_eV_per_atom": -3.104, "energy_above_hull_meV_per_atom": 70, "cohesive_energy_eV_per_atom": 6.32, "band_gap_eV": 0.67, "gap_is_direct": false, "least_direct_gap_eV": 0.71, "density_g_per_cm3": 5.92, "volume_Å3_per_atom": 11.84, "magnetic_order": "antiferromagnetic", "kind_of_order_is_decided_in_this_method": true, "net_moment_μB_per_formula_unit": 0.0, "formation_energy_with_spin_orbit_eV_per_atom": -3.129, "band_gap_with_spin_orbit_eV": 0.67, "dimensions_of_bonding": 3, "is_polar": false, "nearest_neighbours_Å": {"Cr–O": 1.86, "Np–O": 2.01, "Sc–O": 2.08}, "neighbours": {"Sc": "6 O (2 at 2.08, 2 at 2.11 and 2 at 2.12 Å) [ScO₆ octahedron, angles 75 to 99°]", "Cr": "6 O (2 at 1.86 and 4 at 1.98 Å) [CrO₆ octahedron, angles 81 to 99°]", "Np": "6 O (2 at 2.01 and 4 at 2.10 Å) [NpO₆ octahedron, angles 75 to 105°]", "O1": "1 Cr at 1.86 Å and 2 Sc at 2.08 Å", "O2": "1 Np at 2.01 Å and 2 Sc at 2.11 Å", "O3": "1 Cr at 1.98 Å, 1 Np at 2.10 Å and 1 Sc at 2.12 Å"}, "shortest_distances_of_other_pairs_Å": {"Sc–Sc": 3.0, "Cr–Np": 3.17, "Sc–Cr": 3.62, "Sc–Np": 3.7}, "lowest_mixture_of_other_formulas": [{"formula": "Sc2NpO6", "space_group": "P4_2/mnm", "share_of_atoms": 0.75, "formation_energy_eV_per_atom": -3.502, "structure_is_from": "Alexandria"}, {"formula": "CrO2", "space_group": "P4_2/mnm", "share_of_atoms": 0.25, "formation_energy_eV_per_atom": -2.185, "structure_is_from": "the Materials Project"}], "energy_above_that_mixture_meV_per_atom": 70}, "notes_on_the_results": {"notes": ["Through its 6 O, Sc shares edges with 2 Sc, and corners with 4 Cr and 4 Np. Through its 6 O, Cr shares edges with 2 Np, and corners with 8 Sc. Through its 6 O, Np shares edges with 2 Cr, and corners with 8 Sc.", "The formation energy is relative to hcp Sc (ferromagnetic in r²SCAN, unlike the real metal; the moments lower that metal by about 40 meV per Sc atom), antiferromagnetic bcc Cr, α-Np and O₂ molecules."]}, "run_times": {"relaxation_and_ground_state": ["The learned potential PET-OMat, first guess at the structure, which DFT may not use (12 atoms): 7 s on 4 vCPUs (Intel Xeon).", "r²SCAN single point, 12 runs: from 9 s (12 atoms, 96 k-points, light settings) to 98 s (12 atoms, 256 k-points, spin-polarised) on 4 vCPUs (Intel Xeon), summing to 7.7 min.", "r²SCAN single point, 17 runs (spin-polarised): from 7 s to 86 s (both of those: 24 atoms, 48 k-points, light settings) on 16 vCPUs (Intel Xeon), summing to 9.2 min.", "r²SCAN relaxation (12 atoms, 256 k-points, spin-polarised, 10 steps): 79 s on 16 vCPUs (Intel Xeon).", "r²SCAN single point with band energies, 3 runs (24 atoms, spin-polarised): from 21 s (40 k-points, bands at 13 k-points) to 1.7 min (128 k-points, bands at 120 k-points) on 16 vCPUs (Intel Xeon), summing to 3.0 min.", "r²SCAN+SOC single point with band energies (24 atoms, 40 k-points, bands at 13 k-points): 3.0 min on 16 vCPUs (Intel Xeon).", "Together these used 4.9 vCPU-hours."]}}